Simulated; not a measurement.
{"formula": "AgGe3Te4", "space_group": "Pm", "property": "optical response and colour of a metal", "method": {"name": "r²SCAN+rVV10", "program": "dft", "known_error": "In our tests on 21 metals, its reflectance near 633 nm missed the measured one by 4 percentage points in the median, but by 19 to 28 in copper, TiN and AuAl₂, and in an earlier test by 38 in VN."}, "notes": ["The spectrum is that of independent particles, without local fields or spin–orbit coupling. The free electrons' damping isn't calculated, but taken as 0.1 eV. The transitions between bands are smeared by 0.1 eV, and their lifetimes, which would smooth peaks and dips, are left out.", "A reflectance is a flat surface's at normal incidence, and the colour is that of its mirror reflection in daylight. They and ε are means over polarisations. The film is free-standing and has that mean ε, and the sunlight is AM1.5G. The sphere is far smaller than the wavelength, and a value for a range is a mean over photon energy.", "The lowest plasmon is taken as the first energy at which ε₁ rises through zero with an ε₂ under 2, or under 5 if that zero is sharp. The strongest peak of energy loss can lie far higher. Over 8 eV ε₁ often grazes zero, so the plasmon can be many eV wide, and another zero could have counted. Its energy hasn't been tested against measurement."], "structure": {"cell": {"a": 7.179, "b": 4.126, "c": 7.361, "beta": 109.29}, "sites": [["Ag", "1a", 0, 0, 0], ["Ge", "1a", 0.4995, 0, 0.5043], ["Ge", "1b", 0.4918, 0.5, 0.9737], ["Ge", "1b", 0.9924, 0.5, 0.4795], ["Te", "1a", 0.2541, 0, 0.7629], ["Te", "1a", 0.7525, 0, 0.2663], ["Te", "1b", 0.2475, 0.5, 0.264], ["Te", "1b", 0.7465, 0.5, 0.7606]], "relaxed_in": "r²SCAN+rVV10", "starting_structure": "a calculated one from the Alexandria database"}, "values": {"unscreened_plasma_energy_of_free_electrons_eV": 3.74, "least_unscreened_plasma_energy_over_polarisations_eV": 3.43, "polarisation_of_plasmon_and_onset": "in the direction in which the crystal conducts best", "lowest_plasmon_eV": 16.39, "interband_onset_eV": null, "reflectance_percent": {"450 nm": 66, "550 nm": 62, "633 nm": 63, "650 nm": 63}, "permittivity_at_633_nm": {"ε1": 2.0, "ε2": 38}, "interband_ε2": {"0.5 eV": 36, "0.75 eV": 36, "1 eV": 20, "1.25 eV": 35, "1.5 eV": 36, "2 eV": 37, "3 eV": 23, "5 eV": 3.3}, "colour_CIELAB": {"L*": 83, "a*": 2, "b*": -3, "C*": 3}, "sunlight_absorbed_by_an_opaque_piece_percent": 39, "daylight_through_a_10_nm_film_percent": 12, "width_of_hyperbolic_range_eV": 0.0, "absorption_of_a_small_sphere_in_water_um2_per_um3": {"400 to 700 nm": 8.4, "700 to 1350 nm": 3.0}, "mean_interband_ε2_from_800_to_2500_nm": 32}, "ground_state": {"method": "r²SCAN+rVV10", "program": "dft", "energy_above_hull_meV_per_atom": 27, "magnetic_order": "none"}, "notes_on_the_results": {"notes": ["The free electrons' plasma energy is 3.74 eV (3.9 at 29° from a, 3.9 along b and 3.4 at 48° from c). The plasmon is given for light polarised in the direction in which the crystal conducts best. That polarisation's ε₁ first rises through zero at 0.86 eV, but with an ε₂ of 20 that is too damped to count as a plasmon. The lowest zero that is sharp, or has little loss, is the plasmon at 16.39 eV.", "Up to 8 eV, the mean ε₂ of the transitions between bands has local peaks of 40 at 1.8 eV and 5.0 at 6.7 eV. For light polarised in the direction in which the crystal conducts best, the ε₂ of the transitions between bands is already over 1 at 0.3 eV, the lowest energy that is looked at, so no onset is given. A clear window, in which it stays under 1 just above the plasmon, is looked for only where the plasmon lies under 5 eV.", "At 633 nm, by axis, ε is −0.93 + 36i along b, 1.0 + 40i at 14° from a and 5.8 + 38i at 33° from c. Depending on the polarisation, the reflectance runs from 62 to 64%, a contrast of 2 points.", "The absorption of a small sphere of it in water has no strong, clear peak between 0.5 and 5 eV, but rises to 158 μm² per μm³ by 5 eV. The sphere's plasmon needs ε₁ near −3.5 and a small ε₂.", "From 0.51 eV to 0.88 eV, ε₁ is negative for one polarisation and positive for another, and that is the widest of several such stretches. But to count as hyperbolic it has to be larger in size than ε₂ in both, and no such range is 0.05 eV wide. Within that stretch it comes nearest at 0.72 eV, where ε is −7.4 + 32i at 33° from a and 10 + 42i at 52° from c."]}, "run_times": {"this_property": ["r²SCAN+rVV10 single point with independent-particle optics (8 atoms, 300 k-points, 150-point k-mesh for the optics, 120 bands, k·p interpolation between the k-points): 47 s on 16 vCPUs (AMD EPYC)."]}}